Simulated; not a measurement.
{"formula": "TaIrPd", "space_group": "Cmcm", "property": "Bader charges", "method": {"name": "r²SCAN, with Bader's analysis of the density", "program": "our DFT code", "known_error": "In our tests on over 100 crystals, our DFT code's and VASP's mean charges of an element differed by 0.01 e in the median, and by about 0.3 e at most, in perchlorates, where our DFT code's match a calculation with all the electrons."}, "notes": ["A Bader charge is not an oxidation state: in a salt it's usually smaller, and in an alloy it also counts how the atoms share the space.", "Our own script averages the atoms' charges, and gives any maximum of the density on a bond between two like atoms of a non-metal or metalloid to those atoms.", "Electrons between the atoms, as in an electride, count as an atom's unless the density has a maximum there.", "The values leave out spin–orbit coupling."], "caution": "The crystal's structure or ground state is in some doubt; see the notes after the results.", "values": {"mean_charges_e": {"Ta": 1.58, "Ir": -1.14, "Pd": -0.44}, "mean_basin_volumes_Å3": {"Ta": 12.4, "Ir": 18.4, "Pd": 15.7}}, "structure": {"cell": {"a": 2.991, "b": 14.124, "c": 4.403}, "sites": [["Ta", "4c", 0, 0.1027, 0.25], ["Ir", "4c", 0, 0.4384, 0.25], ["Pd", "4c", 0, 0.7679, 0.25]], "relaxed_in": "r²SCAN", "starting_structure": "a calculated one from the Alexandria database"}, "ground_state": {"method": "r²SCAN", "program": "our DFT code", "energy_above_hull_meV_per_atom": 22, "magnetic_order": "none"}, "notes_on_the_results": {"notes": ["The remaining notes are on the crystal's structure and ground state.", "The crystal's relaxation moved far from the starting structure."]}, "run_times": {"this_property": ["Our DFT code, r²SCAN single point with Bader charges (6 atoms, 960 k-points): 32 s on 4 vCPUs (AMD EPYC)."]}}